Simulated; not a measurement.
{"formula": "Ga5As3Se3", "space_group": "Pmm2", "property": "infrared spectrum", "method": {"name": "r²SCAN+rVV10, from the harmonic vibrations at Γ and the Born charges, with the response to a field in r²SCAN", "program": "dft", "known_error": "In our tests of r²SCAN on 200 measured infrared and Raman lines of 41 crystals, half of the frequencies were within 1.6% and nine in ten within 7%, soft ones worst, but no intensity was compared with a measurement."}, "notes": ["By symmetry, the optical modes are 4A2, seen in Raman spectra alone; and 10A1 + 6B1 + 10B2, seen in both Raman and infrared spectra.", "Only a few kinds of bond are examined in naming a mode's motion, so it may also stretch others.", "The lines are at their harmonic, transverse frequencies. Stability away from Γ wasn't calculated. Intensities are areas, averaged over directions and for a mole of the formula as it's written. A relative one has the largest as 100, and is null where symmetry forbids the line. Brackets give the direction of the field that is absorbed. Only the main shares of the kinetic energy are given."], "caution": "Some of these results are doubtful; see the notes after them.", "values": {"infrared_active_lines": 26, "strongest_line_cm-1": 264, "its_intensity_km_per_mol": 401, "total_intensity_km_per_mol": 2155, "highest_polar_longitudinal_frequency_cm-1": 299, "lines": [{"frequency_cm-1": 47, "symmetry": "A2", "relative_intensity": null, "raman_active": true, "kinetic_energy": "Ga 49%, Se 32%, As 19%"}, {"frequency_cm-1": 48, "symmetry": "B1 (∥ a)", "relative_intensity": 2, "raman_active": true, "kinetic_energy": "Se 87%"}, {"frequency_cm-1": 61, "symmetry": "B2 (∥ b)", "relative_intensity": 0, "raman_active": true, "kinetic_energy": "Ga 43%, Se 42%"}, {"frequency_cm-1": 67, "symmetry": "B1 (∥ a)", "relative_intensity": 0, "raman_active": true, "kinetic_energy": "Ga 54%, Se 27%, As 19%"}, {"frequency_cm-1": 80, "symmetry": "B1 (∥ a)", "relative_intensity": 0, "raman_active": true, "kinetic_energy": "Ga 57%, As 41%"}, {"frequency_cm-1": 81, "symmetry": "A2", "relative_intensity": null, "raman_active": true, "kinetic_energy": "Ga 58%, As 28%"}, {"frequency_cm-1": 81, "symmetry": "B2 (∥ b)", "relative_intensity": 1, "raman_active": true, "kinetic_energy": "Ga 55%, As 23%, Se 22%"}, {"frequency_cm-1": 85, "symmetry": "A1 (∥ c)", "relative_intensity": 2, "raman_active": true, "kinetic_energy": "Ga 46%, Se 32%, As 22%"}, {"frequency_cm-1": 101, "symmetry": "A1 (∥ c)", "relative_intensity": 0, "raman_active": true, "kinetic_energy": "Se 59%, Ga 30%"}, {"frequency_cm-1": 114, "symmetry": "B2 (∥ b)", "relative_intensity": 0, "raman_active": true, "kinetic_energy": "Ga 54%, As 26%, Se 20%"}, {"frequency_cm-1": 123, "symmetry": "A1 (∥ c)", "relative_intensity": 5, "raman_active": true, "kinetic_energy": "Ga 54%, Se 31%, As 16%"}, {"frequency_cm-1": 134, "symmetry": "B2 (∥ b)", "relative_intensity": 0, "raman_active": true, "kinetic_energy": "Se 46%, Ga 30%, As 23%"}, {"frequency_cm-1": 167, "symmetry": "A1 (∥ c)", "relative_intensity": 3, "raman_active": true, "kinetic_energy": "Se 47%, As 34%, Ga 19%"}, {"frequency_cm-1": 195, "symmetry": "B1 (∥ a)", "relative_intensity": 91, "raman_active": true, "kinetic_energy": "Se 55%, Ga 44%", "motion": "stretches Ga–Se"}, {"frequency_cm-1": 196, "symmetry": "A2", "relative_intensity": null, "raman_active": true, "kinetic_energy": "Se 54%, Ga 45%", "motion": "stretches Ga–Se"}, {"frequency_cm-1": 199, "symmetry": "B2 (∥ b)", "relative_intensity": 0, "raman_active": true, "kinetic_energy": "Se 49%, As 34%, Ga 17%"}, {"frequency_cm-1": 216, "symmetry": "A1 (∥ c)", "relative_intensity": 6, "raman_active": true, "kinetic_energy": "As 66%, Se 31%"}, {"frequency_cm-1": 226, "symmetry": "B2 (∥ b)", "relative_intensity": 18, "raman_active": true, "kinetic_energy": "Ga 68%, Se 22%"}, {"frequency_cm-1": 230, "symmetry": "A1 (∥ c)", "relative_intensity": 1, "raman_active": true, "kinetic_energy": "Ga 92%", "motion": "stretches Ga–As"}, {"frequency_cm-1": 246, "symmetry": "B2 (∥ b)", "relative_intensity": 21, "raman_active": true, "kinetic_energy": "Ga 47%, As 33%, Se 20%", "motion": "stretches Ga–Se and Ga–As"}, {"frequency_cm-1": 254, "symmetry": "A1 (∥ c)", "relative_intensity": 26, "raman_active": true, "kinetic_energy": "Ga 47%, Se 29%, As 24%", "motion": "stretches Ga–Se"}, {"frequency_cm-1": 260, "symmetry": "B1 (∥ a)", "relative_intensity": 0, "raman_active": true, "kinetic_energy": "As 55%, Ga 45%", "motion": "stretches Ga–As"}, {"frequency_cm-1": 264, "symmetry": "A1 (∥ c)", "relative_intensity": 100, "raman_active": true, "kinetic_energy": "Ga 53%, As 44%", "motion": "stretches Ga–As"}, {"frequency_cm-1": 265, "symmetry": "A2", "relative_intensity": null, "raman_active": true, "kinetic_energy": "As 52%, Ga 48%", "motion": "stretches Ga–As"}, {"frequency_cm-1": 266, "symmetry": "B2 (∥ b)", "relative_intensity": 64, "raman_active": true, "kinetic_energy": "As 49%, Ga 45%", "motion": "stretches Ga–As"}, {"frequency_cm-1": 271, "symmetry": "B1 (∥ a)", "relative_intensity": 90, "raman_active": true, "kinetic_energy": "Ga 51%, As 49%", "motion": "stretches Ga–As"}, {"frequency_cm-1": 274, "symmetry": "A1 (∥ c)", "relative_intensity": 2, "raman_active": true, "kinetic_energy": "Ga 49%, As 43%", "motion": "stretches Ga–As"}, {"frequency_cm-1": 275, "symmetry": "B2 (∥ b)", "relative_intensity": 79, "raman_active": true, "kinetic_energy": "Ga 46%, As 43%", "motion": "stretches Ga–As"}, {"frequency_cm-1": 285, "symmetry": "A1 (∥ c)", "relative_intensity": 18, "raman_active": true, "kinetic_energy": "Ga 63%, Se 23%", "motion": "stretches Ga–Se"}, {"frequency_cm-1": 288, "symmetry": "B2 (∥ b)", "relative_intensity": 5, "raman_active": true, "kinetic_energy": "Ga 52%, Se 33%, As 16%", "motion": "stretches Ga–Se"}]}, "structure": {"cell": {"a": 3.932, "b": 11.768, "c": 5.62}, "sites": [["Ga", "1a", 0, 0, 0], ["Ga", "2g", 0, 0.3419, 0.0079], ["Ga", "2h", 0.5, 0.1695, 0.5033], ["As", "1c", 0.5, 0, 0.2541], ["As", "2g", 0, 0.1718, 0.7573], ["Se", "1b", 0, 0.5, 0.7553], ["Se", "2h", 0.5, 0.3454, 0.2768]], "relaxed_in": "r²SCAN+rVV10", "starting_structure": "a calculated one, made by putting other elements into a structure from the Materials Project or the Crystallography Open Database and relaxing it with the learned potential PET-OMat"}, "ground_state": {"method": "r²SCAN+rVV10", "program": "dft", "energy_above_hull_meV_per_atom": 7, "magnetic_order": "none"}, "notes_on_the_results": {"notes": ["The second strongest line, at 195 cm⁻¹, is 91% as strong as the strongest, so a small error could make them change places.", "The Born charges, as means over directions and each element's atoms, are 2.34 for Ga, −1.88 for As and −2.01 for Se. A line's dipole needn't follow from the mean Born charges, since their principal values run from 1.72 to 3.07 for Ga and from −3.38 to −0.84 for Se.", "The remaining notes are on the crystal's structure and ground state.", "At its size, the gap in r²SCAN+rVV10 is typically 20 to 40% too narrow, by our tests, and can be under half the real one."]}, "run_times": {"this_property": ["r²SCAN+rVV10 finite-difference Γ-point phonons with their ground state (11 atoms, 100 k-points): 1.9 min on 16 vCPUs (AMD EPYC).", "r²SCAN DFPT permittivity and Born charges with their ground state (11 atoms, 100 k-points, further k-points of its own for the field's response): 2.4 min on 4 vCPUs (AMD EPYC 9R45).", "Together these used 39 vCPU-minutes."]}}